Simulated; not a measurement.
{"formula": "Bi3O2(AsO4)2", "space_group": "P-1", "property": "orbital make-up of the electronic states", "method": {"name": "r²SCAN, with Löwdin's projections of the states", "program": "our DFT code", "known_error": "In our tests on 61 crystals, our DFT code and VASP agreed within 0.05 eV on a centre and 1 point on a share nine times in ten, but another choice of orbitals often changes a share by 10 to 60% of itself, and typically moves a centre by 0.1 eV, or by 0.3 for an early metal's d and 0.7 for a metal's p."}, "notes": ["Our DFT code projects the states on free atoms' orbitals, made orthogonal by Löwdin's method, and our own script averages over energy, so counts and shares are approximate.", "A shell's centre is the mean energy of the middle 80% of its filled states, over all its element's atoms, and its marks are the means around their 10% and 90% points. Its count includes its share of the bonds, so a formally empty shell has one too.", "What a shell has below the lowest energy that is counted, as in the 2s bands of N, O and F, is left out, so its count can be short.", "Energies are from the valence-band top, and states are counted down to −12 eV, or −17 for Bi 6s and As 4s. A shell may have gaps between its marks, so its centre is a mean and needn't be a level. Weight in a distant band can pull a mark far out, and the centre too.", "The shares of the highest filled and the lowest empty state are means over any states that are degenerate with them. Those within 0.3 eV can differ, since a flatter band nearby can outweigh that state.", "The rest of the states lies in shells that aren't named, such as most elements' outer s, or in no orbital, as between the atoms.", "These states are calculated without spin–orbit coupling, which would split Bi 6p.", "The remaining notes are on the crystal's structure and ground state.", "r²SCAN can choose the wrong magnetic order, or give one to a crystal that really has none."], "caution": "The crystal's structure or ground state is in some doubt; see the notes after the results.", "structure": {"cell": {"a": 6.956, "b": 7.224, "c": 9.451, "alpha": 111.63, "beta": 106.48, "gamma": 90.97}, "sites": [["Bi", "2i", 0.1997, 0.333, 0.4008], ["Bi", "2i", 0.2274, 0.1131, 0.9847], ["Bi", "2i", 0.2722, 0.7292, 0.1932], ["As", "2i", 0.237, 0.4647, 0.7938], ["As", "2i", 0.3111, 0.8663, 0.5999], ["O", "2i", 0.0601, 0.4785, 0.6328], ["O", "2i", 0.0977, 0.9432, 0.1076], ["O", "2i", 0.1155, 0.3435, 0.873], ["O", "2i", 0.1223, 0.8939, 0.6803], ["O", "2i", 0.2147, 0.385, 0.1884], ["O", "2i", 0.2626, 0.9273, 0.4372], ["O", "2i", 0.3546, 0.6827, 0.9477], ["O", "2i", 0.3819, 0.6335, 0.5418], ["O", "2i", 0.3963, 0.33, 0.7056], ["O", "2i", 0.4786, 0.0041, 0.2458]], "relaxed_in": "r²SCAN", "starting_structure": "a calculated one from the Alexandria database"}, "values": {"filled_shells": {"Bi 6s": {"electrons_per_atom": 1.7, "centre_eV": -7.9, "lower_mark_eV": -10.1, "upper_mark_eV": -0.8}, "Bi 6p": {"electrons_per_atom": 1.2, "centre_eV": -3.6, "lower_mark_eV": -6.1, "upper_mark_eV": -1.2}, "As 4s": {"electrons_per_atom": 0.5, "centre_eV": -8.5, "lower_mark_eV": -10.2, "upper_mark_eV": -6.5}, "As 4p": {"electrons_per_atom": 1.2, "centre_eV": -4.8, "lower_mark_eV": -5.9, "upper_mark_eV": -2.8}, "O 2p": {"electrons_per_atom": 5.0, "centre_eV": -2.49, "lower_mark_eV": -6.2, "upper_mark_eV": -0.7}}, "shares_within_0.3_eV_of_the_valence_band_top_percent": {"O 2p": 78, "Bi 6s": 15, "Bi 6p": 5, "As 4p": 1, "the rest": 2}, "shares_within_0.3_eV_of_the_conduction_band_bottom_percent": {"O 2p": 72, "Bi 6s": 18, "Bi 6p": 5, "As 4p": 1, "the rest": 3}, "shares_of_the_highest_filled_state_percent": {"O 2p": 75, "Bi 6s": 18, "Bi 6p": 5, "As 4p": 1, "the rest": 2}, "shares_of_the_lowest_empty_state_percent": {"O 2p": 71, "Bi 6s": 20, "Bi 6p": 4, "As 4p": 1, "the rest": 4}}, "ground_state": {"method": "r²SCAN", "program": "our DFT code", "energy_above_hull_meV_per_atom": 59, "magnetic_order": "antiferromagnetic"}, "notes_on_the_results": {"notes": ["The remaining notes are on the crystal's structure and ground state.", "The ground state's band edges weren't searched for again with spin–orbit coupling, so its gap with that may be too wide.", "In r²SCAN, a gap as narrow as this crystal's is often half the real one, or less.", "By the formula's charges, its Bi has a partly filled s shell, so in the real crystal those ions may split into two valences, and have no moments. In our tests the lowest forms of BaBiO₃, SrBiO₃ and BiO₂ had two Bi sites and no moments."]}, "run_times": {"this_property": ["Our DFT code, r²SCAN single point with density of states (60 atoms, 48 k-points, 294-point k-mesh for the density of states, spin-polarised): 25 min on 16 vCPUs (Intel Xeon)."]}}